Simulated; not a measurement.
{"formula": "MgInGa4", "space_group": "Immm", "property": "relaxed structure and formation energy", "method": {"name": "r²SCAN", "program": "dft", "known_error": "On alloys and other crystals with few anions or none in our tests, it missed measured formation enthalpies by 0.05 eV per atom and volumes by 1.5% on average. Its competing phases and elements may have used any of our builds. Put on one zero, their energies agreed within 0.13 meV per atom in nine of ten, but about one magnetic run in fifty ended in another state."}, "notes": ["The hull is built from a list of measured and predicted phases of these elements, in the same method. Most of those were relaxed by a learned potential and then loosely by DFT, which in a few left the potential's cell as it was.", "The states at the Fermi level are averaged over about 0.1 eV.", "The formation energy is relative to hcp Mg, tetragonal In and α-Ga.", "Our list of phases has no other structure of this formula, so none was compared."], "values": {"formation_energy_eV_per_atom": 0.003, "energy_above_hull_meV_per_atom": 83, "cohesive_energy_eV_per_atom": 2.57, "band_gap_eV": 0.0, "states_at_fermi_level_per_eV_per_atom": 0.34, "unenhanced_sommerfeld_coefficient_mJ_per_K2_per_mol_of_atoms": 0.79, "density_g_per_cm3": 5.71, "volume_Å3_per_atom": 20.27, "magnetic_order": "none", "dimensions_of_bonding": 3, "is_polar": false, "nearest_neighbours_Å": {"Ga–Ga": 2.57, "Mg–Ga": 2.89, "In–Ga": 2.94}, "neighbours": {"Mg": "12 Ga (8 at 2.89 and 4 at 3.40 Å) and 2 In at 3.62 Å", "In": "12 Ga (4 at 2.94 and 8 at 3.36 Å) and 2 Mg at 3.62 Å", "Ga": "4 Ga (2 at 2.57, 1 at 2.74 and 1 at 2.82 Å), 3 Mg (2 at 2.89 and 1 at 3.40 Å) and 3 In (1 at 2.94 and 2 at 3.36 Å)"}, "lowest_mixture_of_other_formulas": [{"formula": "Mg2Ga5", "space_group": "I4/mmm", "share_of_atoms": 0.583, "formation_energy_eV_per_atom": -0.137, "structure_is_from": "the Materials Project"}, {"formula": "Ga", "share_of_atoms": 0.25}, {"formula": "In", "share_of_atoms": 0.167}], "energy_above_that_mixture_meV_per_atom": 83}, "structure": {"cell": {"a": 4.245, "b": 7.243, "c": 7.912}, "sites": [["Mg", "2a", 0, 0, 0], ["In", "2d", 0.5, 0, 0.5], ["Ga", "8l", 0, 0.3056, 0.3268]], "relaxed_in": "r²SCAN", "before_relaxation": {"source": "a calculated one from the Alexandria database", "space_group": "Immm", "cell": {"a": 4.392, "b": 6.659, "c": 8.512}, "sites": [["Mg", "2a", 0, 0, 0], ["In", "2d", 0.5, 0, 0.5], ["Ga", "8l", 0, 0.2872, 0.333]]}}, "notes_on_the_results": {"notes": ["DFT reaches this structure both by itself and after a learned potential has taken the relaxation's first steps. No distortion of lower symmetry was looked for, except any that an order of spins or orbitals brings, so the crystal may be unstable against one.", "No moments survive from a start with parallel spins."]}, "run_times": {"relaxation_and_ground_state": ["The learned potential PET-MAD, first guess at the structure, which DFT may not use (6 atoms): 16 s on 4 vCPUs (AMD EPYC).", "r²SCAN single point, 5 runs (6 atoms): from 8 s (288 k-points, light settings) to 14 s (720 k-points) on 4 vCPUs (AMD EPYC), summing to 57 s.", "r²SCAN relaxation, 3 runs (6 atoms): from 12 s (144 k-points, 6 steps) to 18 s (360 k-points, 5 steps) on 4 vCPUs (AMD EPYC), summing to 43 s.", "r²SCAN relaxation (6 atoms, 720 k-points, 7 steps): 11 s on 16 vCPUs (AMD EPYC).", "r²SCAN single point with band energies (6 atoms, 360 k-points, bands at 378 k-points): 8 s on 16 vCPUs (AMD EPYC).", "Together these used 13 vCPU-minutes."]}}